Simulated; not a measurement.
{"formula": "Ca(NH3BH3)2(BH4)2", "space_group": "Aea2", "property": "band gap", "method": {"name": "HSE06, without phonons or spin–orbit coupling, but for the values that name the coupling", "program": "dft"}, "notes": ["Coordinates of k are in the reciprocal axes of the conventional cell."], "structure": {"cell": {"a": 8.055, "b": 12.966, "c": 8.037}, "sites": [["Ca", "4a", 0, 0, 0.004], ["B", "8b", 0.062, 0.2144, 0.0766], ["B", "8b", 0.2266, 0.492, 0.2319], ["N", "8b", 0.0008, 0.1822, 0.4925], ["H", "8b", 0.0685, 0.1952, 0.3868], ["H", "8b", 0.0599, 0.3334, 0.6244], ["H", "8b", 0.0727, 0.1394, 0.5712], ["H", "8b", 0.0958, 0.364, 0.9582], ["H", "8b", 0.1308, 0.0108, 0.2729], ["H", "8b", 0.1392, 0.1658, 0.9726], ["H", "8b", 0.1535, 0.2357, 0.1912], ["H", "8b", 0.1414, 0.0662, 0.7684], ["H", "8b", 0.1792, 0.4136, 0.3029], ["H", "8b", 0.2147, 0.4789, 0.0819]], "relaxed_in": "r²SCAN+rVV10", "starting_structure": "a calculated one from the Open Quantum Materials Database"}, "values": {"band_gap_eV": 7.08, "gap_type": "indirect", "valence_top_at": "zone-boundary point k = (0, 1, 0)", "conduction_bottom_at": "Γ", "least_direct_gap_eV": 7.11, "least_direct_gap_at": "zone-boundary point k = (0, 1, 0)", "band_gap_with_spin_orbit_eV": 7.08}, "ground_state": {"method": "r²SCAN+rVV10", "program": "dft", "energy_above_hull_meV_per_atom": 21, "band_gap_eV": 6.1, "magnetic_order": "none"}, "notes_on_the_results": {"notes": ["Spin–orbit coupling doesn't change the gap in r²SCAN on this structure, and so is taken not to change HSE06's."], "on_the_method": {"known_error": "In our tests on 19 crystals other than halides to which it gave over 6 eV, HSE06 missed the measured gap, mostly an edge of absorption, by 0.65 eV on average, and was usually too narrow."}}, "run_times": {"this_property": ["HSE06 single point with band energies (54 atoms, 3×3×3 k-mesh, bands at 5 k-points): 15 s on 16 vCPUs (AMD EPYC).", "r²SCAN single point (54 atoms, 3×3×3 k-mesh): 29 s on 4 vCPUs (Intel Xeon).", "r²SCAN single point (54 atoms, 90 k-points): 18 s on 16 vCPUs (Intel Xeon).", "r²SCAN single point with band energies, 2 runs (54 atoms, 3×3×3 k-mesh): 5 s (bands at 8 k-points) and 8 s (bands at 33 k-points) on 16 vCPUs (AMD EPYC).", "r²SCAN+SOC single point with band energies (54 atoms, 3×3×3 k-mesh, with a search for the band edges over many further k-points): 1.8 min on 16 vCPUs (Intel Xeon).", "Together these used 42 vCPU-minutes.", "Of these, the runs added for a study of the band edges with spin–orbit coupling (methods run: r²SCAN, r²SCAN+SOC) used 38 vCPU-minutes.", "A calculation may also rest on runs that weren't added for it."]}}